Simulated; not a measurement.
{"formula": "Fe2Rh3Zn", "space_group": "P4/mmm", "property": "orbital make-up of the electronic states", "method": {"name": "r²SCAN, with Löwdin's projections of the states", "program": "our DFT code", "known_error": "In our tests on 61 crystals, our DFT code and VASP agreed within 0.05 eV on a centre and 1 point on a share nine times in ten, but another choice of orbitals often changes a share by 10 to 60% of itself, and typically moves a centre by 0.1 eV, or by 0.3 for an early metal's d and 0.7 for a metal's p."}, "notes": ["Our DFT code projects the states on free atoms' orbitals, made orthogonal by Löwdin's method, and our own script averages over energy, so counts and shares are approximate.", "A shell's centre is the mean energy of the middle 80% of its filled states, over all its element's atoms, and its marks are the means around their 10% and 90% points. Its count includes its share of the bonds, so a formally empty shell has one too.", "In our tests against measurement (in arXiv:1505.05245 and arXiv:2007.11150), r²SCAN put the d states of Zn and Cd 1.6 to 3.2 eV too high.", "Energies are from the Fermi level, and states are counted down to −12 eV, or −17 for Zn 3d. A shell may have gaps between its marks, so its centre is a mean and needn't be a level. Weight in a distant band can pull a mark far out, and the centre too.", "Densities of states are of both spins, and are converged to about 5%, except beside narrow peaks and in dips. Those at the Fermi level are averaged over about 0.1 eV, so beside a steep edge they take in its tail.", "The rest of the states lies in shells that aren't named, such as most elements' outer s, or in no orbital, as between the atoms. Most metals' empty p shells aren't projected on, so their neighbours' counts and shares take in part of that weight.", "The remaining notes are on the crystal's structure and ground state.", "r²SCAN can give a metal moments that are too large, or that the real one lacks, and can choose the wrong order."], "caution": "The crystal's structure or ground state is in some doubt; see the notes after the results.", "structure": {"cell": {"a": 3.001, "c": 8.918}, "sites": [["Fe", "2g", 0, 0, 0.1707], ["Rh", "1c", 0.5, 0.5, 0], ["Rh", "2h", 0.5, 0.5, 0.3288], ["Zn", "1b", 0, 0, 0.5]], "relaxed_in": "r²SCAN", "starting_structure": "a calculated one from the Alexandria database"}, "values": {"filled_shells": {"Fe 3d": {"electrons_per_atom": 6.4, "centre_eV": -4.11, "lower_mark_eV": -5.8, "upper_mark_eV": -1.8}, "Rh 4d": {"electrons_per_atom": 8.5, "centre_eV": -2.95, "lower_mark_eV": -5.4, "upper_mark_eV": -1.2}, "Zn 3d": {"electrons_per_atom": 10.0, "centre_eV": -7.23, "lower_mark_eV": -7.5, "upper_mark_eV": -6.2}}, "states_at_the_fermi_level_per_eV_per_atom": 0.21, "mean_states_per_eV_per_atom_in_ranges_from_the_fermi_level": {"−1.5 to 0 eV": 0.69, "−0.3 to 0 eV": 0.13, "0 to 0.3 eV": 0.52, "0 to 1.5 eV": 0.96}, "shares_at_the_fermi_level_percent": {"Fe 3d": 45, "Rh 4d": 32, "Zn 3d": 1, "the rest": 23}, "states_at_the_fermi_level_per_eV_per_atom_of_its_element": {"Fe 3d": 0.29, "Rh 4d": 0.13, "Zn 3d": 0.006}}, "ground_state": {"method": "r²SCAN", "program": "our DFT code", "energy_above_hull_meV_per_atom": 0, "magnetic_order": "ferromagnetic"}, "notes_on_the_results": {"notes": ["Within 1.5 eV of the Fermi level the density of states, per eV and atom and averaged over about 0.1 eV, is highest (1.55) at −1.30 eV. Within 1.5 eV of the Fermi level it is lowest (0.13) at −0.20 eV.", "The remaining notes are on the crystal's structure and ground state.", "The ground state leaves out spin–orbit coupling, which is strong on Rh, and can change or remove the moments, and with them the order and any gap."]}, "run_times": {"this_property": ["Our DFT code, r²SCAN single point with density of states (6 atoms, 576 k-points, 3,872-point k-mesh for the density of states, spin-polarised): 27 s on 16 vCPUs (AMD EPYC)."]}}